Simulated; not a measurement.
{"material": "amorphous As₄₂Se₃₅Te₂₃", "nominal_atomic_percent": {"As": 42.0, "Se": 35.0, "Te": 23.0}, "how_its_cells_were_made": "A learned potential (a NEP) cooled 6 melts of about 100 atoms (starting temperature 1200 K) at 0.7 K/ps, under 0.3 GPa, and another, PET-MAD, annealed them. VASP, in r²SCAN+rVV10 without spin, then relaxed each glass's atoms and volume at 0 K. The melts were cooled under a load, which was chosen to bring six trial glasses near their measured densities. So fast a quench leaves more disorder than a real glass has, and the composition may really crystallise or unmix.", "cell": "Number 4 of 6. One cell's values scatter about the glass's.", "atoms_in_the_cell": {"As": 42, "Se": 35, "Te": 23}, "structure": {"method": "A learned potential's quench, last relaxed in r²SCAN+rVV10 by our DFT code.", "cubic_cell_side_angstrom": 14.517, "positions_angstrom": {"As": [[8.2, 1.67, 6.0], [8.25, 8.34, 12.33], [10.9, 1.21, 3.0], [5.49, 0.85, 8.98], [12.15, 10.59, 7.55], [13.17, 4.37, 1.64], [2.96, 8.92, 0.98], [11.65, 12.38, 13.89], [6.6, 13.84, 5.96], [0.16, 12.96, 2.07], [9.59, 3.84, 8.83], [5.45, 12.42, 14.01], [10.05, 8.25, 10.55], [13.51, 6.35, 6.15], [11.05, 12.69, 10.28], [1.38, 3.58, 5.13], [7.25, 4.65, 1.16], [2.1, 2.82, 11.29], [0.83, 6.81, 14.35], [5.44, 7.97, 6.64], [1.15, 1.66, 9.33], [1.47, 8.92, 7.38], [7.38, 14.51, 2.11], [11.82, 4.87, 4.95], [1.3, 12.64, 6.55], [12.72, 10.45, 0.54], [14.4, 8.22, 12.48], [6.82, 12.12, 1.52], [6.29, 7.72, 3.09], [8.94, 1.03, 10.53], [11.45, 1.66, 13.75], [5.43, 2.94, 1.08], [2.03, 1.1, 2.32], [5.83, 6.04, 14.09], [9.19, 9.76, 1.9], [2.37, 11.12, 8.27], [12.97, 8.35, 4.77], [13.01, 6.23, 9.51], [2.7, 5.0, 8.3], [10.43, 6.02, 7.91], [10.11, 0.71, 7.3], [5.04, 10.39, 11.27]], "Se": [[11.03, 3.46, 0.83], [0.44, 3.72, 8.31], [6.56, 1.02, 0.11], [3.93, 3.66, 9.93], [11.34, 2.74, 7.6], [11.83, 11.04, 11.9], [10.08, 11.19, 8.65], [5.43, 10.03, 13.62], [0.68, 5.82, 4.52], [3.34, 8.69, 5.72], [7.03, 13.56, 8.31], [3.78, 13.95, 10.06], [7.57, 3.4, 7.45], [7.82, 7.88, 1.22], [0.76, 8.29, 1.75], [11.65, 5.97, 2.85], [4.77, 3.93, 13.49], [14.46, 0.5, 3.36], [6.59, 5.35, 3.41], [0.44, 2.8, 14.43], [9.05, 13.31, 11.48], [7.22, 9.69, 10.57], [11.03, 8.76, 0.73], [0.21, 9.85, 5.51], [13.1, 6.02, 14.39], [7.45, 6.07, 12.22], [2.19, 3.41, 2.83], [8.67, 11.35, 0.2], [11.01, 9.13, 6.02], [3.32, 12.65, 0.62], [9.71, 14.27, 1.52], [8.68, 7.4, 8.71], [4.11, 7.14, 2.21], [6.65, 1.5, 11.02], [9.74, 5.87, 5.64]], "Te": [[3.78, 14.42, 3.95], [5.81, 11.25, 5.18], [3.36, 10.98, 2.55], [12.59, 11.61, 2.91], [14.05, 13.49, 14.05], [13.56, 0.79, 10.61], [11.11, 6.03, 11.36], [0.62, 11.74, 10.16], [1.7, 10.14, 12.33], [3.79, 4.05, 6.09], [3.5, 8.3, 10.62], [2.88, 0.27, 6.53], [8.5, 12.36, 4.96], [13.37, 8.91, 9.32], [11.17, 14.08, 5.17], [0.7, 6.23, 10.97], [13.77, 13.57, 7.91], [5.16, 6.68, 8.88], [9.44, 2.72, 12.51], [3.29, 0.67, 12.21], [6.31, 10.22, 7.7], [9.12, 2.9, 3.86], [13.41, 3.0, 12.48]]}}, "density": {"method": "The volume that VASP's r²SCAN+rVV10 gave after the learned potential's quench.", "known_error": "It was about 4% under the measured density in 32 chalcogenide glasses and films.", "g_per_cm3": 4.8}, "thermal_conductivity": {"method": "Calculated by the harmonic theory of Allen and Feldman, in r²SCAN+rVV10 without spin, by our plane-wave PAW DFT code. That relaxed the cell's atoms again at its volume, to 0.003 eV/Å, and found its force constants by perturbation theory, at 300 eV and Γ. They were interpolated to 4×4×4 wavevectors, with the long-ranged forces of the Born charges. A mode's diffusivity sums its couplings to the others by the heat flux, and we gave that sum's delta function a Gaussian's standard deviation of 0.34 meV, which is four spacings of the lower half of the modes. The modes have Bose–Einstein statistics, and the structure is frozen at every temperature. Anharmonicity, the long free paths of sound waves, any electrons' heat and a film's interfaces are left out.", "known_error": "It usually reads low, and it failed its check on changes. For about 35 chalcogenide glasses and films at room temperature, it gave a median of about 0.75 of the measured value, and 0.6 to 1.15 for eight in ten. Most bulk selenides read about 0.7, as did Ge₂Sb₂Te₅, the best-measured film, while one laboratory's films and two Te-rich glasses mostly read high. It followed the changes among bulk Ge–Ga–Se glasses, but among like tellurides it did worse than assuming none. Other temperatures are unchecked, and many such glasses soften or crystallise below 600 K.", "at_300_k_w_per_m_k": 0.14, "along_x_y_and_z_at_300_k_w_per_m_k": [0.136, 0.154, 0.131], "by_temperature_w_per_m_k": {"100 K": 0.13, "150 K": 0.136, "200 K": 0.138, "250 K": 0.14, "300 K": 0.14, "400 K": 0.141, "500 K": 0.141, "600 K": 0.142}}, "dielectric_response": {"method": "Perturbation theory in r²SCAN+rVV10 by our DFT code, on one shifted k-point, with the ions' part from the harmonic modes at Γ. One soft mode can dominate that part in a cell.", "known_error": "These weren't checked against measurements, and defect levels in a quenched cell's gap can inflate them. In 99 chalcogenide cells the electronic constant was a median 6% above that of a method in VASP, and the static one 9%.", "electronic_dielectric_constant": 10.5, "static_dielectric_constant": 18.8, "mean_born_charges_e": {"As": 1.33, "Se": -1.3, "Te": -0.46}}, "run_times": ["r²SCAN+rVV10 relaxation, perturbation theory with a field and Allen–Feldman sums in our DFT code (100 atoms): 1,139 s on 16 vCPUs (AMD EPYC)."]}